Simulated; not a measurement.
{"material": "amorphous SiO₂/largely crystalline HfO₂ with an oxide layer of 50% Nb and 50% P", "family": "dipole layers between amorphous silica and largely crystalline hafnia", "design": {"dopant": "P", "codopant": "Nb", "share": 50}, "added_cations_1e14_per_cm2": {"Nb": 3.63, "P": 3.63}, "method": "Learned potentials made this structure. NEP89 quenched the two films, and PET-MAD relaxed them, and then, with every mass set to 25 u, melted the middle of the stack at 5000 K, held it at 3200 K for 4.5 ps, cooled it to 1400 K in 9 ps and then to 100 K, and relaxed it. r²SCAN at 500 eV (PAW, Γ point, dipole correction) then relaxed it for up to 12 steps, towards 0.12 eV/Å. Atoms tagged 0 stayed where the potentials put them, and those tagged 2 moved as one body. The undoped stacks' and crystalline oxides' values were calculated beforehand in the DFT code, with the same PAW files. A threshold shift is the vacuum step of a blank, which is the same stack with a layer of HfO₂, less this stack's. In trials with P alone, no chain of bonds joined the silica to the hafnia in 3 of 16 cells. The shift of such a cell is that of two separate faces with the oxide between them, and not of a bonded gate stack.", "check_against_measurements": "This method missed its check: for six elements, differences between mean shifts were 0.32 V off, where 0.25 was allowed and predicting no change gives 0.44. That supports a large change's direction, and not its size. The other quantities are unchecked. No measured shift was compared for Nb. No measured shift was compared for P.", "limits": "There is no silicon channel, gate metal or fixed charge, and the layer was put at the interface by hand. The potentials have no explicit long-range electrostatics. PET-MAD's energies favour large dipoles more than r²SCAN's do, so it probably exaggerates differences between layers. The slab's free faces can set its gap. The melt's height is fixed by an assumed volume for each oxide, which the added thickness mostly repeats.", "note": "This is one small glass. Its step scatters from glass to glass by 0.6 to 1.2 V, depending on the layer, so only the mean of many is a prediction. A state's shares are as the DFT code divides it among the atoms, and another division would give other shares.", "zero_of_the_shifts": "The blank only adds HfO₂ to HfO₂, which should shift nothing, yet its vacuum step lies 0.26 ± 0.05 V from that of the stack with no layer, for an unknown cause. So the zero of these shifts is unsure by about that much, and those from the blank were mostly more negative than the measured ones.", "threshold_shift_of_all_cells_V": {"mean": -0.368, "standard_error": 0.099, "cells": 125, "mean_from_the_stack_with_no_layer": -0.098}, "r2SCAN": {"vacuum_step_hafnia_less_silica_eV": -1.637, "slab_gap_eV": 3.082, "highest_filled_state_shares": {"O": 0.96, "Si": 0.01, "Hf": 0.0, "P": 0.03, "Nb": 0.0}, "lowest_empty_state_shares": {"O": 0.32, "Si": 0.01, "Hf": 0.01, "P": 0.0, "Nb": 0.65}, "threshold_shift_V": 0.242, "largest_force_left_eV_per_angstrom": 0.078, "dopants": {"Nb": {"effective_coordination_number": 4.25, "oxygen_bond_angstrom": 1.876, "share_of_its_oxygens_on_Si": 0.25, "share_of_its_oxygens_on_Hf": 0.38}, "P": {"effective_coordination_number": 3.85, "oxygen_bond_angstrom": 1.538, "share_of_its_oxygens_on_Si": 0.27, "share_of_its_oxygens_on_Hf": 0.33}}, "Si_O_Si_bridges": 44, "oxygens_on_one_Si": 8, "O_O_bonds": 0}, "structure_from_the_learned_potentials": {"cell_angstrom": [10.5, 10.5, 30.0], "elements": "O O Si O Si O O O O O Si Si O O O O O O O Si O O Si O O O O O Si O O O O Si O Si O Si O O Si O O O Si O O O Si O Si Si Si Si Si O O O O O O O O O Si Si Si Si O Si O Si O O O Hf O O O O O O O Hf Hf O O O O O Hf Hf O O O O O O Hf Hf O O Hf O Hf O O Hf Hf O Hf Hf O O Hf O Hf O O Hf O O O O O O Hf O Hf O O Hf O O O Hf O Hf Hf O O Hf Hf O P O O O O O O O O O P P O O P O O Nb O Nb O O O Nb O Nb O O", "tags": "1110110010000111110001001100101010111010100110110100000000110000011111112122121211122221112122111121111112211221122212222121222211221112112221121111111111111111111111111111", "positions_angstrom": [[2.324, 3.926, 12.394], [2.318, 4.761, 9.706], [1.067, 0.686, 9.174], [2.556, 7.418, 8.785], [0.252, 1.769, 11.568], [7.107, 9.635, 15.449], [2.048, 0.667, 7.958], [3.734, 3.728, 6.024], [1.226, 9.684, 9.843], [0.396, 8.59, 7.74], [4.088, 7.032, 8.434], [5.14, 9.681, 6.905], [4.251, 5.845, 7.347], [1.001, 0.685, 12.538], [3.76, 0.125, 12.267], [6.783, 3.671, 12.184], [0.251, 7.23, 10.059], [0.477, 5.656, 12.195], [7.866, 5.01, 7.635], [4.957, 4.532, 6.709], [5.914, 10.472, 8.107], [8.288, 10.378, 9.316], [1.022, 4.642, 8.598], [4.654, 8.32, 7.645], [9.733, 9.533, 15.665], [6.162, 9.475, 10.369], [7.579, 8.41, 7.936], [7.849, 2.363, 8.375], [0.848, 4.277, 12.955], [9.134, 9.117, 5.863], [10.414, 3.074, 12.454], [1.551, 3.405, 7.686], [7.024, 4.458, 9.892], [1.189, 8.236, 9.088], [6.448, 10.159, 12.951], [10.16, 5.891, 10.793], [4.727, 8.408, 12.002], [7.139, 3.821, 8.455], [3.55, 6.064, 11.66], [9.204, 5.132, 5.492], [3.126, 4.6, 11.134], [6.347, 9.361, 5.83], [3.873, 10.435, 6.232], [9.298, 1.606, 10.822], [5.306, 9.979, 11.752], [7.524, 7.031, 5.749], [6.185, 6.181, 11.886], [10.206, 1.18, 8.438], [2.306, 0.413, 6.374], [1.332, 1.804, 10.328], [7.704, 5.474, 6.087], [7.001, 9.549, 8.93], [0.225, 5.644, 5.88], [2.143, 3.384, 6.144], [7.676, 8.526, 6.31], [5.615, 3.677, 7.926], [6.231, 4.824, 5.68], [2.024, 1.841, 5.641], [4.994, 6.843, 9.729], [10.303, 4.657, 9.687], [0.423, 7.21, 5.424], [0.58, 5.734, 7.474], [1.295, 9.807, 5.708], [1.266, 4.502, 5.315], [0.193, 8.676, 6.149], [4.869, 6.963, 11.357], [7.193, 5.052, 11.349], [8.833, 1.365, 9.261], [8.64, 5.782, 11.357], [6.605, 0.282, 14.403], [2.705, 1.553, 14.345], [2.47, 0.355, 13.232], [9.209, 6.788, 22.85], [3.592, 4.179, 15.534], [7.46, 9.541, 24.624], [5.712, 8.252, 24.244], [6.097, 6.284, 15.383], [2.214, 4.268, 22.66], [1.253, 0.321, 16.886], [3.964, 1.858, 24.682], [9.352, 5.595, 19.16], [3.998, 0.242, 21.048], [5.629, 5.806, 19.29], [9.216, 3.009, 24.248], [0.461, 0.424, 23.15], [5.718, 4.26, 22.663], [0.465, 1.858, 24.677], [1.773, 7.853, 19.487], [0.409, 10.077, 20.953], [7.692, 3.027, 20.318], [9.21, 8.253, 24.242], [9.103, 9.683, 20.127], [3.957, 9.542, 24.618], [7.461, 7.1, 24.67], [4.197, 8.336, 20.195], [2.257, 0.419, 19.163], [3.857, 6.752, 17.3], [7.345, 8.283, 20.311], [7.461, 5.669, 23.144], [7.321, 1.538, 18.968], [7.49, 0.304, 20.886], [3.19, 6.864, 14.512], [5.739, 9.569, 20.562], [9.509, 0.948, 19.143], [2.306, 9.49, 20.528], [3.959, 7.102, 24.67], [3.961, 4.297, 24.616], [2.124, 4.091, 20.478], [0.789, 1.704, 18.427], [0.457, 9.543, 24.614], [3.96, 5.671, 23.144], [7.555, 6.575, 19.264], [7.49, 5.458, 21.011], [7.466, 1.856, 24.685], [3.962, 0.424, 23.156], [0.463, 4.299, 24.611], [3.655, 6.647, 19.281], [5.715, 9.511, 22.665], [2.212, 6.79, 22.846], [5.716, 3.006, 24.25], [2.214, 1.538, 22.862], [10.418, 5.322, 16.706], [5.711, 6.784, 22.854], [2.011, 5.439, 18.924], [2.209, 9.514, 22.66], [9.214, 4.263, 22.66], [2.214, 3.01, 24.246], [5.715, 1.535, 22.869], [3.986, 1.687, 19.137], [3.974, 2.998, 20.719], [9.212, 1.539, 22.864], [7.463, 0.421, 23.157], [0.332, 2.95, 20.154], [7.857, 10.05, 18.186], [4.486, 3.661, 10.999], [2.21, 8.254, 24.239], [9.441, 8.127, 18.639], [5.719, 4.141, 20.48], [0.461, 5.673, 23.138], [7.466, 4.297, 24.618], [9.206, 9.514, 22.664], [9.348, 4.211, 20.619], [0.473, 6.671, 18.313], [0.462, 7.103, 24.666], [7.181, 6.476, 16.44], [2.077, 9.577, 14.216], [0.528, 5.348, 21.123], [6.791, 7.656, 17.471], [6.257, 3.309, 15.609], [5.707, 2.865, 18.882], [7.455, 5.337, 17.375], [3.797, 5.473, 20.971], [7.918, 2.102, 17.083], [5.725, 1.484, 11.319], [10.317, 4.048, 15.92], [7.605, 2.676, 15.709], [4.815, 2.806, 13.335], [5.605, 0.334, 19.014], [5.439, 2.817, 11.972], [5.238, 0.759, 15.029], [8.427, 7.139, 15.827], [4.16, 2.324, 15.298], [0.263, 2.846, 16.723], [8.242, 9.006, 16.734], [3.926, 1.815, 17.029], [7.729, 1.53, 14.622], [8.817, 3.707, 15.378], [1.091, 9.391, 15.828], [2.367, 2.912, 18.777], [4.127, 5.976, 15.629], [1.175, 7.814, 16.771], [0.629, 4.281, 14.595]]}, "structure_after_r2SCAN": {"cell_angstrom": [10.5, 10.5, 30.0], "elements": "O O Si O Si O O O O O Si Si O O O O O O O Si O O Si O O O O O Si O O O O Si O Si O Si O O Si O O O Si O O O Si O Si Si Si Si Si O O O O O O O O O Si Si Si Si O Si O Si O O O Hf O O O O O O O Hf Hf O O O O O Hf Hf O O O O O O Hf Hf O O Hf O Hf O O Hf Hf O Hf Hf O O Hf O Hf O O Hf O O O O O O Hf O Hf O O Hf O O O Hf O Hf Hf O O Hf Hf O P O O O O O O O O O P P O O P O O Nb O Nb O O O Nb O Nb O O", "tags": "1110110010000111110001001100101010111010100110110100000000110000011111112122121211122221112122111121111112211221122212222121222211221112112221121111111111111111111111111111", "positions_angstrom": [[2.406, 3.761, 12.222], [2.361, 4.756, 9.643], [1.037, 0.666, 9.141], [2.556, 7.418, 8.785], [0.297, 1.744, 11.512], [7.406, 9.428, 15.107], [2.048, 0.667, 7.958], [3.734, 3.728, 6.024], [1.22, 9.684, 9.842], [0.396, 8.59, 7.74], [4.088, 7.032, 8.434], [5.14, 9.681, 6.905], [4.251, 5.845, 7.347], [1.108, 0.658, 12.43], [3.897, 0.112, 12.002], [6.882, 3.799, 12.227], [0.283, 7.234, 10.066], [0.6, 5.608, 12.161], [7.866, 5.01, 7.635], [4.957, 4.532, 6.709], [5.914, 10.472, 8.107], [8.235, 10.382, 9.419], [1.022, 4.642, 8.598], [4.654, 8.32, 7.645], [10.025, 9.266, 15.329], [6.081, 9.306, 10.277], [7.579, 8.41, 7.936], [7.849, 2.363, 8.375], [0.983, 4.192, 12.834], [9.134, 9.117, 5.863], [10.461, 3.042, 12.399], [1.551, 3.405, 7.686], [7.119, 4.482, 9.893], [1.189, 8.236, 9.088], [6.55, 10.039, 12.697], [10.232, 5.892, 10.801], [4.662, 8.28, 12.025], [7.139, 3.821, 8.455], [3.572, 5.96, 11.645], [9.204, 5.132, 5.492], [3.211, 4.519, 11.024], [6.347, 9.361, 5.83], [3.873, 10.435, 6.232], [9.329, 1.585, 10.812], [5.312, 9.74, 11.668], [7.524, 7.031, 5.749], [6.258, 6.236, 11.84], [10.154, 1.104, 8.414], [2.306, 0.413, 6.374], [1.328, 1.825, 10.243], [7.704, 5.474, 6.087], [7.001, 9.549, 8.93], [0.225, 5.644, 5.88], [2.143, 3.384, 6.144], [7.676, 8.526, 6.31], [5.615, 3.677, 7.926], [6.231, 4.824, 5.68], [2.024, 1.841, 5.641], [4.986, 6.78, 9.716], [10.332, 4.649, 9.707], [0.423, 7.21, 5.424], [0.58, 5.734, 7.474], [1.295, 9.807, 5.708], [1.266, 4.502, 5.315], [0.193, 8.676, 6.149], [4.867, 6.862, 11.336], [7.29, 5.116, 11.336], [8.806, 1.354, 9.274], [8.725, 5.853, 11.38], [6.822, 0.113, 14.154], [2.894, 1.395, 14.175], [2.607, 0.273, 13.017], [9.469, 6.487, 22.519], [3.833, 4.0, 15.416], [7.72, 9.24, 24.292], [5.972, 7.951, 23.913], [6.365, 6.069, 15.044], [2.474, 3.967, 22.329], [1.525, 0.007, 16.578], [4.223, 1.557, 24.351], [9.581, 5.443, 18.912], [4.259, -0.032, 20.723], [5.862, 5.506, 18.943], [9.476, 2.708, 23.917], [0.721, 0.123, 22.818], [5.977, 3.959, 22.332], [0.725, 1.557, 24.346], [2.045, 7.584, 19.181], [0.67, 9.809, 20.627], [7.958, 2.772, 19.984], [9.47, 7.952, 23.911], [9.376, 9.431, 19.77], [4.217, 9.241, 24.287], [7.721, 6.799, 24.339], [4.464, 8.071, 19.881], [2.518, 0.136, 18.848], [4.186, 6.632, 17.01], [7.605, 8.024, 19.931], [7.721, 5.368, 22.813], [7.567, 1.274, 18.649], [7.747, 0.032, 20.557], [3.398, 6.651, 14.298], [6.006, 9.297, 20.229], [9.773, 0.689, 18.822], [2.571, 9.215, 20.208], [4.218, 6.801, 24.339], [4.221, 3.996, 24.285], [2.374, 3.833, 20.139], [1.053, 1.416, 18.11], [0.717, 9.242, 24.283], [4.22, 5.37, 22.813], [7.752, 6.299, 18.929], [7.709, 5.189, 20.684], [7.725, 1.555, 24.354], [4.222, 0.123, 22.825], [0.723, 3.998, 24.28], [3.91, 6.392, 18.961], [5.975, 9.21, 22.334], [2.472, 6.489, 22.515], [5.976, 2.705, 23.919], [2.474, 1.237, 22.531], [10.573, 5.026, 16.57], [5.971, 6.483, 22.522], [2.292, 5.182, 18.58], [2.469, 9.213, 22.329], [9.474, 3.962, 22.329], [2.474, 2.709, 23.915], [5.974, 1.234, 22.538], [4.236, 1.404, 18.859], [4.22, 2.729, 20.422], [9.472, 1.238, 22.533], [7.723, 0.12, 22.826], [0.557, 2.717, 19.787], [8.112, 9.826, 17.828], [4.631, 3.702, 10.885], [2.47, 7.953, 23.908], [9.766, 7.97, 18.254], [5.959, 3.862, 20.158], [0.72, 5.372, 22.807], [7.726, 3.996, 24.287], [9.465, 9.212, 22.332], [9.594, 3.968, 20.287], [0.731, 6.446, 18.018], [0.722, 6.802, 24.335], [7.456, 6.248, 16.091], [2.305, 9.393, 13.87], [0.794, 5.085, 20.791], [7.07, 7.428, 17.122], [6.494, 3.12, 15.353], [5.953, 2.588, 18.582], [7.714, 5.111, 17.037], [4.062, 5.201, 20.648], [8.168, 1.885, 16.783], [6.072, 1.656, 11.098], [10.529, 3.804, 15.713], [7.837, 2.479, 15.423], [4.93, 2.709, 13.155], [5.86, 0.057, 18.69], [5.632, 2.863, 11.83], [5.478, 0.584, 14.826], [8.707, 6.893, 15.478], [4.383, 2.155, 15.083], [0.478, 2.558, 16.436], [8.53, 8.761, 16.401], [4.147, 1.568, 16.784], [7.954, 1.355, 14.318], [9.056, 3.5, 15.103], [1.375, 9.095, 15.498], [2.61, 2.63, 18.485], [4.4, 5.783, 15.374], [1.44, 7.495, 16.428], [0.9, 4.148, 14.471]]}, "run_times": ["melt and quench of 2 cells with the learned potential PET-MAD, 64 runs (172 atoms): 2,159 to 6,848 s each on 4 vCPUs (AMD EPYC, Intel Xeon).", "r²SCAN relaxation, 127 runs (172 atoms): 137 to 785 s each on 16 vCPUs (AMD EPYC, Intel Xeon).", "HSE06 single point, 4 runs (172 atoms): 536 to 922 s each on 16 vCPUs (AMD EPYC, Intel Xeon)."]}